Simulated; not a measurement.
{"formula": "Sn(SCN)F", "space_group": "Pnma", "property": "refractive index and optical absorption", "method": {"name": "r²SCAN+rVV10 by independent particles, moved to HSE06's gap, without excitons, local fields, phonons or spin–orbit coupling", "program": "dft", "known_error": "In our tests on 54 crystals with direct gaps over 1.2 eV, it missed the refractive index measured below the gap by 3% on average, while Abbe numbers were about a quarter too high, and absorption near the edge was often only half the measured."}, "notes": ["Local fields would lower the index and the absorption most for light polarised perpendicular to its chains.", "The onsets share the error of HSE06's gap. In our tests on 150 semiconductors to which it gave 1 to 4 eV, HSE06 missed the measured gap by 0.3 eV on average, and was up to about 1 eV too narrow in ionic ones.", "The remaining notes are on the crystal's structure and ground state.", "The gap in r²SCAN+rVV10 is typically 20 to 30% too narrow, by our tests."], "structure": {"cell": {"a": 7.601, "b": 4.292, "c": 11.903}, "sites": [["Sn", "4c", 0.1329, 0.25, 0.1013], ["C", "4c", 0.4314, 0.25, 0.8929], ["N", "4c", 0.3145, 0.25, 0.9575], ["S", "4c", 0.0862, 0.25, 0.7002], ["F", "4c", 0.4215, 0.25, 0.5272]], "relaxed_in": "r²SCAN+rVV10", "starting_structure": "a calculated one from the Materials Project"}, "values": {"refractive_index_at_long_wavelengths": 2.06, "electronic_permittivity": 4.26, "refractive_index_at_589_nm": 2.16, "refractive_index_at_589_nm_by_polarisation": {"along a": 2.35, "along b": 2.0, "along c": 2.12}, "birefringence_at_long_wavelengths": 0.308, "birefringence_at_589_nm": 0.356, "abbe_number": 15, "onset_of_direct_absorption_at_1_per_μm_eV": 3.93, "onset_above_band_gap_eV": 0.37, "onset_of_direct_absorption_at_10_per_μm_eV": 4.03, "direct_absorption_at_589_nm_per_μm": 0, "efficiency_of_an_ideal_solar_cell_0.5_μm_thick_by_direct_absorption_percent": 0.1}, "ground_state": {"method": "r²SCAN+rVV10", "program": "dft", "energy_above_hull_meV_per_atom": 246, "magnetic_order": "none"}, "notes_on_the_results": {"notes": ["Every transition is moved up by 0.65 eV, which makes the least direct gap 3.83 eV, as in HSE06. The band gap in HSE06 is 3.56 eV, and without phonons nothing is absorbed between the two.", "The transition across r²SCAN+rVV10's least direct gap, at Γ, is weak: its Kane energy 2|p|²/m is 0.05 eV, as a mean over polarisations (0.00 along a, 0.00 along b and 0.15 along c). The first transition at that point whose mean Kane energy is 1 eV or more lies 0.47 eV higher.", "The polarisations' onsets lie close together: their spread, from where one reaches 1 per μm to where all do, is 0.05 eV.", "Up to 11 eV, the mean ε₂, smoothed, has a peak of 8.1 at 6.2 eV."]}, "run_times": {"this_property": ["HSE06 single point with band energies (20 atoms, 30 k-points, bands at 9 k-points): 57 s on 16 vCPUs (AMD EPYC).", "r²SCAN+rVV10 single point with independent-particle optics, 2 runs (20 atoms, 48 k-points): 30 s (1 k-point for the optics, 36 empty bands) and 7.1 min (76 empty bands) on 4 vCPUs (AMD EPYC).", "Together these used 46 vCPU-minutes."]}}